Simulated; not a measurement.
{"step": "N2H4* + F* → NH2NH* + HF*", "covered_by": "F*, 8 in the cell, or 7.1 a nm²", "face": "Mo(110)", "about": "Part of a network of reactions for the thermal atomic layer deposition of Mo on itself. The slab was cut from the crystal at rev-vdW-DF2's lattice (a = 3.149 Å), and is 6.7 Å thick, with its lowest 50% of atoms held. In rev-vdW-DF2's tests of this slab with Cl, CO and an adatom, a finer k-mesh than the energies' moved an energy of adsorption by up to 0.03 eV (1.5%), a wider cell (where the site was the same) by 0.02 eV (0.8%), and more held layers by 0.02 eV (0.9%), where the percentages are of those energies' mean size. ", "method": "Plane-wave PAW DFT in our DFT code. rev-vdW-DF2 made the structures and vibrations, from starts that learned potentials proposed, and r²SCAN+rVV10, optB88-vdW and RPBE are single points on those structures. optB88-vdW is close kin to rev-vdW-DF2, so their agreement shows little. RPBE has no dispersion, so it binds large fragments too weakly, to the slab and to each other. A star marks what is adsorbed. Energies are electronic, with no zero-point energy unless they say so. PET-MAD ran with D3 dispersion. The slab is Mo64, with its lowest 32 atoms held, in a cell of 1.12 nm² by 22.5 Å, with a dipole correction. Its k-mesh is 2×2 shifted for structures and 3×3 for energies, which are extrapolated from a Gaussian smearing of 0.2 eV. Each energy had a search for lower electronic states. rev-vdW-DF2's also tested for a magnet, and the other methods have spin only where it found one. In a bond or a structure the slab's atoms are marked (s) and the layer's (l), and z is from the slab's highest atom under the layer alone. Atoms count as bonded within 1.22 times the sum of their covalent radii plus 0.1 Å, and hollows of different stacking aren't told apart. Wavenumbers are with the slab held still, so by the reduced mass the stretch of a bond to one of its atoms is too low, by up to about half where that atom is much the lighter. The layer is held still too, so the stretch of a heavy atom's bond to one of its light atoms can be several times too low. The layer's copies are spectators, and whatever the equation names is added to them. Every structure has that same count, which stay whole on the slab but are arranged anew, and its energy is taken against the layer alone, as its own search arranged it, which needn't be the lowest way. What is added can squeeze the spectators into the rest of a small cell, which can cost more than on a wide face at this coverage. Only a metal atom that is added, bare or in a complex, may bond to spectators, and not if one of its ligands is their like. Any other bond to one counts as another species, and so as another step. Whether such a layer would form, or last at a process's temperature, isn't tested here. Each reactant and product is at its lowest found, in a cell of its own with the whole layer.", "the_layer_alone_in_rev-vdW-DF2": {"copies_by_their_bonds": {"F to 2 Mo": 8}}, "search": "The learned potential PET-MAD began 18 scans and 40 guesses with the bonds half made, tried tops in 80 further arrangements of the spectators, and refined the lowest. DFT tried 3 of its lowest paths, and a lower one may exist. Moves between sites, of the spectators too, are taken to be faster than the step.", "known_errors": ["Against 15 barriers of small molecules on Ru, Rh, Ir and NiAl, derived from measurements (three are those of functionals that match molecular beams, one of them RPBE), the mean absolute error was 0.41 eV (46% of the mean size) in rev-vdW-DF2, 0.50 (55%) in r²SCAN+rVV10, 0.35 (39%) in optB88-vdW and 0.16 (18%) in RPBE. On average rev-vdW-DF2 put the 7 from the gas 0.56 eV (77%) too low, the 5 splittings on the surface 0.29 eV (31%) too low and the 3 recombinations 0.28 eV (22%) too high. In rev-vdW-DF2, 29 differences between them of over 0.2 eV (0.87 on average) were 58% off, and 86% had the right sign. So rev-vdW-DF2 missed our pass mark (0.2 eV and 25%, with differences under 50% off and 85% right in sign). RPBE met it. Trends between faces are barely tested. No measured case had a halogen, a precursor or a large ligand, or was on Mo or a silicide.", "That check is of clean faces. Among spectators only two values were checked, water's binding among O on Ru and CO's barrier to burning among O on Rh (with 0.44 of a layer, against the measured 0.5), and the mean absolute error was 0.18 eV (20% of the mean size) in rev-vdW-DF2, 0.33 (37%) in r²SCAN+rVV10, 0.18 (21%) in optB88-vdW and 0.27 (30%) in RPBE. These are too few for a pass.", "A lower arrangement may exist. A fragment that is no step's reactant has seldom had such a start.", "Of 161 random states and tops on covered faces, a search twice as long from another seed found one lower by over 0.1 eV for 29 (18%), by 1.12 eV at most, and only a higher one for 25. It found one for 1 of the 2 that had none.", "In 14 random cases with no spin in the narrower cells, VASP's r²SCAN+rVV10 gave the saddles' heights over their two ends within 0.008 eV of this program's on average (1.0% of their mean size), and 0.04 eV at worst."], "outcome": "The top is a saddle that was converged on DFT's forces, with a negative curvature along its mode. DFT relaxations from its two sides gave the structures before and after it. Those could stop at 0.05 eV/Å, so either may be a shelf and no true minimum.", "top_above_the_reactants_eV": {"covered": {"rev-vdW-DF2": 0.77, "r²SCAN+rVV10": 0.75, "optB88-vdW": 0.81, "RPBE": 0.84, "range": "0.09 eV, 11% of their mean size (0.06 eV without RPBE)"}, "clean": {"rev-vdW-DF2": 0.77, "r²SCAN+rVV10": 0.85, "optB88-vdW": 0.81, "RPBE": 0.8}}, "top_above_the_products_eV": {"covered": {"rev-vdW-DF2": 0.28, "r²SCAN+rVV10": 0.24, "optB88-vdW": 0.27, "RPBE": 0.37, "range": "0.13 eV, 45% of their mean size (0.04 eV without RPBE)"}, "clean": {"rev-vdW-DF2": 0.34, "r²SCAN+rVV10": 0.31, "optB88-vdW": 0.33, "RPBE": 0.46}}, "reaction_energy_eV": {"covered": {"rev-vdW-DF2": 0.49, "r²SCAN+rVV10": 0.52, "optB88-vdW": 0.55, "RPBE": 0.47, "range": "0.08 eV, 16% of their mean size (0.06 eV without RPBE)", "signs": "agree"}, "clean": {"rev-vdW-DF2": 0.43, "r²SCAN+rVV10": 0.54, "optB88-vdW": 0.49, "RPBE": 0.34}}, "rise_of_the_top_from_the_clean_face_eV": {"rev-vdW-DF2": 0.2, "r²SCAN+rVV10": -0.09, "optB88-vdW": 0.21, "RPBE": 0.54, "range": "0.63 eV, 242% of their mean size (0.30 eV without RPBE)", "signs": "differ"}, "rates": {"about": "By transition-state theory, at kT/h over the highest in free energy of the top and the two sides, with no tunnelling, diffusion or count of equivalent paths. Where two fragments meet, a constant is per site, and is to be multiplied by both coverages. The adsorbate's atoms vibrate harmonically on a rigid slab, with imaginary modes and those under 50 cm⁻¹ raised to that, which understates the entropy of what is loosely bound. They leave out the layer's own vibrations and the entropy of its arrangements.", "°C": [200, 300, 400], "forward": {"rev-vdW-DF2_zero_point_change_to_the_top_eV": -0.1, "rev-vdW-DF2_prefactor_over_the_top_at_300_°C_per_s": "4.2e+12", "log10_rate_constant_per_s": {"rev-vdW-DF2": [5.5, 6.8, 7.7], "r²SCAN+rVV10": [5.7, 6.9, 7.8], "optB88-vdW": [5.0, 6.4, 7.3], "RPBE": [4.7, 6.1, 7.1], "range": [1.0, 0.8, 0.7], "range_without_RPBE": [0.7, 0.5, 0.5]}}, "backward": {"rev-vdW-DF2_zero_point_change_to_the_top_eV": -0.03, "rev-vdW-DF2_prefactor_over_the_top_at_300_°C_per_s": "4.9e+12", "log10_rate_constant_per_s": {"rev-vdW-DF2": [10.0, 10.4, 10.8], "r²SCAN+rVV10": [10.5, 10.9, 11.1], "optB88-vdW": [10.1, 10.6, 10.9], "RPBE": [9.0, 9.7, 10.2], "range": [1.5, 1.2, 0.9], "range_without_RPBE": [0.5, 0.5, 0.3]}}}, "in_rev-vdW-DF2": {"apart": {"N2H4*": "N to 1 Mo (×2)", "F*": "F to 2 Mo", "HF*": "F to 1 Mo", "NH2NH*": "N to 2 Mo; N to 1 Mo"}, "along_the_path": {"before": {"eV_against_the_top_on_the_structures_mesh": -0.86, "parting_N1–H3_Å": 1.03, "forming_H3–F7_Å": 2.0, "bonded": "N to 1 Mo (×2); F to 2 Mo"}, "top": {"eV_against_the_top_on_the_structures_mesh": 0.0, "parting_N1–H3_Å": 1.53, "forming_H3–F7_Å": 1.03, "bonded": "N to 2 Mo; N to 1 Mo; F to 1 Mo"}, "after": {"eV_against_the_top_on_the_structures_mesh": -0.39, "parting_N1–H3_Å": 2.93, "forming_H3–F7_Å": 0.95, "bonded": "N to 2 Mo; N to 1 Mo"}}, "at_the_top": {"bonds_to_the_slab_Å": {"N1–Mo(s)": [2.27, 2.35], "N4–Mo(s)": [2.27], "F7–Mo(s)": [2.42]}, "own_bonds_Å": {"N1–H2": 1.03, "N1–N4": 1.47, "N4–H5": 1.03, "N4–H6": 1.03, "H3–F7": 1.03}, "bader_charge_e": -0.49, "bader_charges_e": {"N1": -0.83, "H2": 0.37, "H3": 0.63, "N4": -0.74, "H5": 0.41, "H6": 0.4, "F7": -0.72}, "work_function_eV": {"the_layer_alone": 5.54, "with_it": 4.55}, "wavenumbers_cm-1": "79i 147 171 202 266 315 373 432 629 744 886 1055 1090 1186 1214 1320 1562 2073 3267 3271 3359", "to_the_nearest_spectators_Å": ["H5–F(l) 2.25", "F7–F(l) 2.66", "N1–F(l) 2.79"], "structure_Å": "N1 0.00 0.00 1.87; H2 -0.26 0.61 2.66; H3 1.40 -0.50 2.23; N4 -0.54 -1.35 2.07; H5 -1.48 -1.29 2.48; H6 0.07 -1.92 2.68; F7 2.17 -1.18 2.37; Mo(s) -1.29 0.63 0.11; Mo(s) 1.30 0.52 -0.01; Mo(s) -0.56 -1.93 -0.13; Mo(s) 2.26 -1.92 0.07; F(l) -2.85 0.26 1.59; F(l) 1.87 -3.67 1.48; F(l) -1.14 2.52 1.49"}}, "doubts": ["Some of these results are doubtful; see the notes after them."], "notes_on_the_results": {"doubts": ["In rev-vdW-DF2 1 of 5 starts of HF* didn't stay as they were. The lowest of those bonded to a spectator, or changed or pushed off one, 0.15 eV below the given state, which may be short-lived."]}, "run_times": ["a search for a fragment's layers with the learned potential PET-MAD (90 atoms): 5,253 s on 16 vCPUs (AMD EPYC).", "anneals by molecular dynamics, and relaxations with a learned potential, and not DFT (72 atoms): 98 s on one shared H100.", "relaxations with a learned potential, and not DFT (72 atoms): 1 s on one shared H100.", "rev-vdW-DF2 relaxation of a slab in our DFT code, 5 runs (72 atoms): 40 to 62 s each on 16 vCPUs (AMD EPYC).", "rev-vdW-DF2 single point on a slab in our DFT code, with a search for lower electronic states, 3 runs (72 to 79 atoms): 21 to 308 s each on 16 vCPUs (AMD EPYC).", "a search for a fragment's poses with the learned potential PET-MAD (70 atoms): 176 s on 16 vCPUs (AMD EPYC).", "a search for a step's saddles with the learned potential PET-MAD, 2 runs (71 to 79 atoms): 1,459 to 2,485 s each on 16 vCPUs (AMD EPYC, Intel Xeon).", "a search for a fragment's poses among spectators with the learned potential PET-MAD (78 atoms): 225 s on 16 vCPUs (AMD EPYC).", "rev-vdW-DF2 search for a saddle and its ends in our DFT code, with the learned potential PET-MAD choosing the steps (79 atoms): 878 s on 16 vCPUs (AMD EPYC).", "r²SCAN+rVV10 single point on a slab in our DFT code, with a search for lower electronic states, 2 runs (72 to 79 atoms): 111 to 467 s each on 16 vCPUs (AMD EPYC, Intel Xeon).", "optB88-vdW single point on a slab in our DFT code, with a search for lower electronic states, 2 runs (72 to 79 atoms): 48 to 67 s each on 16 vCPUs (AMD EPYC, Intel Xeon).", "RPBE single point on a slab in our DFT code, with a search for lower electronic states, 2 runs (72 to 79 atoms): 32 to 141 s each on 16 vCPUs (AMD EPYC, Intel Xeon).", "rev-vdW-DF2 force constants of an adsorbate by finite differences in our DFT code, 2 runs (79 atoms): 224 to 418 s each on 16 vCPUs (AMD EPYC)."]}